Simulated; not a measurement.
{"formula": "FeAuSb6", "space_group": "C2/m", "property": "relaxed structure and formation energy", "method": {"name": "r²SCAN+rVV10", "program": "dft", "known_error": "On compounds with a large volume per atom in our tests, it missed measured formation enthalpies by 0.06 eV per atom and volumes by 1.7% on average. Its competing phases and elements may have used any of our builds. Put on one zero, their energies agreed within 0.13 meV per atom in nine of ten, but about one magnetic run in fifty ended in another state."}, "notes": ["A learned potential took the relaxation's first steps, and DFT finished it. No distortion of lower symmetry was looked for, except any that an order of spins or orbitals brings, so the crystal may be unstable against one.", "The values with spin–orbit coupling rest on a further run, with no atom moved and the spins started along c. All the others leave it out.", "The hull is built from a list of measured and predicted phases of these elements, in the same method. Most of those were relaxed by a learned potential and then loosely by DFT, which in a few left the potential's cell as it was.", "In our tests the cohesive energies of 22 transition metals missed by 0.4 eV per atom on average, and a compound carries its elements' errors in proportion.", "The states at the Fermi level are averaged over about 0.1 eV.", "A label such as Sb1 counts that element's sites, in the structure's order.", "The formation energy is relative to ferromagnetic bcc Fe, fcc Au and rhombohedral Sb.", "Our list of phases has no other structure of this formula, so none was compared.", "r²SCAN puts the magnetic metals Cr, Fe and Co too low in energy beside many of their compounds, so one that has been made can seem unstable, most of all where that element is among its competing phases. In our tests, the formation energies of CoSb, Co₂P, Zr₂Co, HfCo₂, FeGe, FeSi and Cr₃Si lay about 0.1 to 0.2 eV per atom above measured ones, but those of Pt's alloys with Cr or Fe (CrPt₃, FePt, FePt₃ and Fe₃Pt) lay about as far below.", "r²SCAN+rVV10 can give a metal moments that are too large, or that the real one lacks, and can choose the wrong order."], "values": {"formation_energy_eV_per_atom": 0.022, "energy_above_hull_meV_per_atom": 42, "cohesive_energy_eV_per_atom": 3.17, "band_gap_eV": 0.0, "states_at_fermi_level_per_eV_per_atom": 0.36, "unenhanced_sommerfeld_coefficient_mJ_per_K2_per_mol_of_atoms": 0.85, "density_g_per_cm3": 8.0, "volume_Å3_per_atom": 25.51, "magnetic_order": "ferromagnetic", "kind_of_order_is_decided_in_this_method": true, "net_moment_μB_per_formula_unit": 0.66, "formation_energy_with_spin_orbit_eV_per_atom": 0.018, "band_gap_with_spin_orbit_eV": 0.0, "states_at_fermi_level_with_spin_orbit_per_eV_per_atom": 0.38, "dimensions_of_bonding": 3, "is_polar": false, "nearest_neighbours_Å": {"Fe–Sb": 2.51, "Au–Sb": 2.71}, "neighbours": {"Fe": "6 Sb (2 at 2.51, 2 at 2.53 and 2 at 2.57 Å) [octahedron, angles 84 to 96°]", "Au": "6 Sb (2 at 2.71, 2 at 2.77 and 2 at 2.80 Å) [octahedron, angles 80 to 100°]", "Sb1": "2 Au at 2.71 Å and 2 Sb at 2.89 and 3.00 Å", "Sb2": "2 Fe at 2.57 Å (129° apart) and 2 Sb at 2.89 and 3.00 Å", "Sb3": "1 Fe at 2.51 Å, 1 Au at 2.80 Å and 2 Sb at 2.88 and 2.96 Å", "Sb4": "1 Fe at 2.53 Å, 1 Au at 2.77 Å and 2 Sb at 2.90 and 2.97 Å"}, "lowest_mixture_of_other_formulas": [{"formula": "Sb", "share_of_atoms": 0.5}, {"formula": "AuSb2", "space_group": "Pa-3", "share_of_atoms": 0.375, "formation_energy_eV_per_atom": -0.055, "structure_is_from": "the Materials Project"}, {"formula": "Fe", "share_of_atoms": 0.125}], "energy_above_that_mixture_meV_per_atom": 42}, "structure": {"cell": {"a": 13.159, "b": 9.282, "c": 9.353, "beta": 134.4}, "sites": [["Fe", "4e", 0.25, 0.25, 0], ["Au", "4f", 0.25, 0.25, 0.5], ["Sb", "4i", 0.1421, 0, 0.2915], ["Sb", "4i", 0.1766, 0, 0.0185], ["Sb", "8j", 0.0156, 0.3449, 0.8577], ["Sb", "8j", 0.1533, 0.1599, 0.6694]], "relaxed_in": "r²SCAN+rVV10", "before_relaxation": {"source": "a calculated one from the Alexandria database", "space_group": "C2/m", "cell": {"a": 13.289, "b": 9.359, "c": 9.459, "beta": 134.27}, "sites": [["Fe", "4e", 0.25, 0.25, 0], ["Au", "4f", 0.25, 0.25, 0.5], ["Sb", "4i", 0.1392, 0, 0.2893], ["Sb", "4i", 0.1789, 0, 0.0206], ["Sb", "8j", 0.0166, 0.3436, 0.8589], ["Sb", "8j", 0.154, 0.1599, 0.6714]]}}, "notes_on_the_results": {"notes": ["The relaxed crystal is itself among the listed phases, one from Alexandria."]}, "run_times": {"relaxation_and_ground_state": ["The learned potential PET-OMat, first guess at the structure, which DFT may not use (16 atoms): 7 s on 4 vCPUs (Intel Xeon).", "r²SCAN+rVV10 single point, 27 runs: from 11 s (16 atoms, 105 k-points, light settings) to 3.0 min (64 atoms, 24 k-points, spin-polarised, light settings) on 16 vCPUs, summing to 25 min.", "r²SCAN+rVV10 relaxation, 4 runs: from 22 s (16 atoms, 105 k-points, 5 steps) to 3.1 min (32 atoms, 54 k-points, spin-polarised, 11 steps) on 16 vCPUs, summing to 5.5 min.", "r²SCAN+rVV10 single point, 2 runs (spin-polarised, light settings): 3.0 min (32 atoms, 50 k-points) and 7.6 min (16 atoms, 105 k-points) on 16 vCPUs.", "r²SCAN+rVV10 relaxation, 2 runs (16 atoms, 105 k-points, spin-polarised, 11 steps): 26 to 27 min each on 16 vCPUs (AMD EPYC).", "r²SCAN+rVV10 single point with band energies (16 atoms, 6×6×6 k-mesh, bands at 171 k-points, spin-polarised): 53 s on 16 vCPUs (AMD EPYC).", "r²SCAN+rVV10 single point with density of states (16 atoms, 45 k-points, 360-point k-mesh for the density of states, spin-polarised): 40 s on 16 vCPUs (AMD EPYC).", "r²SCAN+rVV10+SOC single point with density of states (16 atoms, 45 k-points, 360-point k-mesh for the density of states): 2.1 min on 16 vCPUs (Intel Xeon).", "Together these used 26 vCPU-hours."]}}